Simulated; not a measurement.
{"formula": "LiNbO3", "space_group": "R-3", "property": "Seebeck coefficient against doping and temperature", "of": {"carriers": "holes"}, "method": {"name": "Boltzmann equation at a constant relaxation time, on HSE06's bands with spin–orbit coupling, as our own script fitted them to its levels and r²SCAN's", "program": "The DFT code and BoltzTraP2 26.3.1"}, "notes": ["BoltzTraP2 interpolated the bands from 299 k-points that symmetry leaves distinct, and misses further points near the edges by about 1 meV.", "Each mass is that of one parabolic band with as many holes and the same conductivity or Seebeck coefficient.", "The values without an axis are for grains of all orientations side by side.", "While one sign of carrier conducts, the coefficient depends on how the relaxation time changes with energy, and not on its length. The second set of values has scattering in proportion to the density of states, which in doped crystals missed measurements by more, nearly always falling short, and sometimes had the wrong sign.", "Doping only moves the Fermi level in the static crystal's bands, which is crude at 10²¹ per cm³. Phonon drag and polarons are left out, and whether the crystal can be so doped or so heated isn't calculated.", "The remaining notes are on the crystal's structure and ground state.", "A real form can lie above another if it is made at high pressure or temperature. DFT can also misrank two forms, as r²SCAN puts rutile above anatase, and hcp Co above bcc.", "In a wide-gap oxide of Ti, V, Nb, Ta, Mo or W, the gap in r²SCAN is typically 0 to 15% below the measured edge of absorption, by our tests."], "caution": "Some of these results are doubtful; see the notes after them.", "structure": {"cell": {"a": 5.209, "c": 14.218}, "sites": [["Li", "6c", 0, 0, 0.1432], ["Nb", "6c", 0, 0, 0.3562], ["O", "18f", 0.0289, 0.3173, 0.2556]], "relaxed_in": "r²SCAN", "starting_structure": "a measured one from the Crystallography Open Database"}, "values": {"net_doping_per_cm3": [1e+18, 1e+19, 1e+20, 1e+21], "seebeck_coefficient_microvolt_per_K": {"300 K": [746, 548, 351, 164], "600 K": [822, 623, 425, 230], "900 K": [866, 668, 470, 273]}, "seebeck_coefficient_with_scattering_by_density_of_states_microvolt_per_K": {"300 K": [684, 486, 290, 113], "600 K": [770, 571, 373, 179], "900 K": [819, 621, 423, 226]}, "seebeck_coefficient_by_axis_microvolt_per_K": {"a": {"300 K": [750, 552, 355, 168], "600 K": [824, 625, 427, 231], "900 K": [867, 668, 470, 273]}, "c": {"300 K": [729, 531, 334, 148], "600 K": [813, 615, 417, 223], "900 K": [866, 667, 469, 274]}}, "conductivity_over_relaxation_time_1e18_per_ohm_m_s": {"300 K": [0.013, 0.13, 1.3, 12], "600 K": [0.0092, 0.092, 0.91, 8.5], "900 K": [0.0063, 0.063, 0.62, 5.9]}, "conductivity_over_relaxation_time_by_axis_1e18_per_ohm_m_s": {"a": {"300 K": [0.016, 0.16, 1.6, 15], "600 K": [0.011, 0.11, 1.1, 11], "900 K": [0.0078, 0.078, 0.78, 7.4]}, "c": {"300 K": [0.0078, 0.078, 0.77, 6.7], "600 K": [0.0048, 0.047, 0.47, 4.3], "900 K": [0.0032, 0.032, 0.32, 3.0]}}, "fermi_level_below_the_valence_band_top_eV": {"300 K": [-0.16, -0.1, -0.04, 0.03], "600 K": [-0.39, -0.27, -0.15, -0.02], "900 K": [-0.64, -0.46, -0.28, -0.1]}, "conductivity_mass_in_electron_masses": {"300 K": [2.1, 2.1, 2.1, 2.3], "600 K": [3.1, 3.1, 3.1, 3.3], "900 K": [4.5, 4.5, 4.5, 4.8]}, "seebeck_mass_in_electron_masses": {"300 K": [7.1, 7.1, 7.1, 7.0], "600 K": [6.3, 6.4, 6.3, 6.2], "900 K": [6.0, 6.0, 6.0, 5.9]}, "highest_power_factor_over_relaxation_time_1e10_W_per_m_K2_s": {"300 K": 33, "600 K": 45, "900 K": 44}, "doping_at_that_power_factor_per_cm3": {"300 K": 1e+21, "600 K": 1e+21, "900 K": 1e+21}, "seebeck_coefficient_at_that_power_factor_microvolt_per_K": {"300 K": 164, "600 K": 230, "900 K": 273}, "gap_of_these_bands_eV": 5.5}, "ground_state": {"method": "r²SCAN", "program": "dft", "energy_above_hull_meV_per_atom": 31, "magnetic_order": "none"}, "notes_on_the_results": {"notes": ["The bands are r²SCAN's, corrected by a fit to HSE06's own levels at 50 k-points. Near the edges the fit misses a point that is left out of it by about 3 meV, on average.", "The bands have a gap of 5.50 eV, against a gap of 4.43 eV in r²SCAN with spin–orbit coupling.", "Within 0.3 eV of their top, the valence bands have maxima at a point near k = (0.52, −0.48, 0.36) (6 valleys), at a point near k = (0, 0.19, 1.17) (2 valleys, 0.20 eV lower), at the zone-boundary point k = (0.5, 0, 0.5) (3 valleys, 0.20 eV lower), at a point near k = (0.23, 0.2, 0.24) (6 valleys, 0.24 eV lower) and further off at other points. Here k is in the reciprocal axes of the conventional cell. Valleys with a barrier of under 15 meV between them count as one.", "The highest power factor is sought among the dopings of 10¹⁷ to 10²¹ per cm³ that give the coefficient the carriers' own sign, and leave the Fermi level within 0.5 eV of the gap. At 300, 600 and 900 K it is still rising at one of those limits.", "The remaining notes are on the crystal's structure and ground state.", "The crystal lies 31 meV per atom above another structure of this formula, a measured one (COD 2101175) in space group R3c."], "on_the_method": {"known_error": "In our only tests with gaps over 1 eV in r²SCAN, on three oxides and TiCoSb, whose gaps reach 2.2 eV, it fell short of all 14 measured coefficients, typically by a third."}}, "run_times": {"this_property": ["r²SCAN+SOC single point with band energies, 5 runs (10 atoms, 98 k-points): from 6 s (bands at 14 k-points) to 17 s (bands at 117 k-points) on 16 vCPUs (AMD EPYC), summing to 53 s.", "Gaussian-process model of a hybrid's correction to the bands, 3 runs: 2 s each on 4 vCPUs (AMD EPYC), summing to 6 s.", "HSE06+SOC single point with band energies, 2 runs (10 atoms, 4×4×4 k-mesh, light settings): 54 s (bands at 16 k-points) and 60 s (bands at 20 k-points) on 16 vCPUs (AMD EPYC).", "BoltzTraP2, band interpolation and Boltzmann transport (10 atoms, 12 bands, 299 irreducible k-points): 9 s on 4 vCPUs (AMD EPYC).", "BoltzTraP2, band interpolation and search for valleys (10 atoms, 12 bands, 299 irreducible k-points): 3 s on 4 vCPUs (AMD EPYC).", "Together these used 46 vCPU-minutes."]}}